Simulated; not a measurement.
{"formula": "Ag2HgSiSeS3", "space_group": "Cm", "property": "orbital make-up of the electronic states", "method": {"name": "r²SCAN, with Löwdin's projections of the states", "program": "our DFT code", "known_error": "In our tests on 61 crystals, our DFT code and VASP agreed within 0.05 eV on a centre and 1 point on a share nine times in ten, but another choice of orbitals often changes a share by 10 to 60% of itself, and typically moves a centre by 0.1 eV, or by 0.3 for an early metal's d and 0.7 for a metal's p."}, "notes": ["Our DFT code projects the states on free atoms' orbitals, made orthogonal by Löwdin's method, and our own script averages over energy, so counts and shares are approximate.", "A shell's centre is the mean energy of the middle 80% of its filled states, over all its element's atoms, and its marks are the means around their 10% and 90% points. Its count includes its share of the bonds, so a formally empty shell has one too.", "Energies are from the valence-band top, and states are counted down to −12 eV, or −17 for Hg 5d, Si 3p, Se 4p and S 3p. A shell may have gaps between its marks, so its centre is a mean and needn't be a level. Weight in a distant band can pull a mark far out, and the centre too.", "The shares of the highest filled and the lowest empty state are means over any states that are degenerate with them. Those within 0.3 eV can differ, since a flatter band nearby can outweigh that state.", "These states are calculated without spin–orbit coupling, which would split Hg 5d and Se 4p.", "The remaining notes are on the crystal's structure and ground state.", "r²SCAN puts Cu's and Ag's filled d levels too high, so such a compound's gap is typically 0.6 to 1.1 eV too narrow, and can close."], "caution": "Some of these results are doubtful; see the notes after them.", "values": {"filled_shells": {"Ag 4d": {"electrons_per_atom": 9.8, "centre_eV": -3.22, "lower_mark_eV": -4.5, "upper_mark_eV": -1.5}, "Hg 5d": {"electrons_per_atom": 10.0, "centre_eV": -6.86, "lower_mark_eV": -7.3, "upper_mark_eV": -5.5}, "Si 3p": {"electrons_per_atom": 2.2, "centre_eV": null, "lower_mark_eV": null, "upper_mark_eV": -2.5}, "Se 4p": {"electrons_per_atom": 4.7, "centre_eV": -2.84, "lower_mark_eV": -6.0, "upper_mark_eV": -0.6}, "S 3p": {"electrons_per_atom": 4.8, "centre_eV": -3.34, "lower_mark_eV": -6.4, "upper_mark_eV": -0.8}}, "shares_within_0.3_eV_of_the_valence_band_top_percent": {"S 3p": 41, "Se 4p": 31, "Ag 4d": 23, "Hg 5d": 1, "Si 3p": 1, "the rest": 3}, "shares_within_0.3_eV_of_the_conduction_band_bottom_percent": {"S 3p": 12, "Se 4p": 11, "Ag 4d": 3, "the rest": 74}, "shares_of_the_highest_filled_state_percent": {"S 3p": 44, "Se 4p": 31, "Ag 4d": 22, "Hg 5d": 1, "the rest": 1}, "shares_of_the_lowest_empty_state_percent": {"Se 4p": 9, "S 3p": 7, "Ag 4d": 3, "the rest": 81}}, "structure": {"cell": {"a": 8.042, "b": 7.894, "c": 7.048, "beta": 124.17}, "sites": [["Ag", "4b", 0, 0.2235, 0], ["Hg", "2a", 0.4658, 0, 0.4936], ["Si", "2a", 0.9671, 0, 0.4786], ["Se", "2a", 0.3106, 0, 0.7364], ["S", "2a", 0.8572, 0, 0.6923], ["S", "4b", 0.3718, 0.2835, 0.2588]], "relaxed_in": "r²SCAN", "starting_structure": "a calculated one from the Open Quantum Materials Database"}, "ground_state": {"method": "r²SCAN", "program": "our DFT code", "energy_above_hull_meV_per_atom": 29, "magnetic_order": "none"}, "notes_on_the_results": {"notes": ["Part of Si 3p lies far down, among the s bands, which pull its lower mark down to −13.4 eV, and can pull its centre too, which comes out at −7.25 eV, so neither is given as a value.", "The rest of the states lies in shells that aren't named, such as most elements' outer s, or in no orbital, as between the atoms. At the conduction-band bottom it is so large that the named shells are a poor description. Most metals' empty p shells aren't projected on, so their neighbours' counts and shares take in part of that weight."]}, "run_times": {"this_property": ["Our DFT code, r²SCAN single point with density of states (8 atoms, 6×6×6 k-mesh, 11×11×11 k-mesh for the density of states): 34 s on 16 vCPUs (AMD EPYC)."]}}